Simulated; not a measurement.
{"formula": "Zn3BeSe4", "space_group": "I-42m", "property": "surface energy and band edges", "of": {"face": "(0 0 1)", "termination": "half a plane of Zn, with 2 Se at 1.45 Å beneath it as cut"}, "method": {"name": "r²SCAN on a slab, with HSE06 for the band edges that are marked so", "program": "dft", "known_error": "In our tests on ten faces, ionisation energies were on average 0.4 eV off in HSE06 and 0.8 in r²SCAN, and up to 1.1 and 1.7 too low (MgO), and seven faces' affinities 0.3 and 0.4 eV off on average, and up to 0.9 and 1.2; the surface energy is untested."}, "notes": ["The cut leaves half of one plane on each side, and a face that ends in a whole plane can have very different values.", "The cut breaks 13.0 Zn–Se (2.44 Å) bonds per nm², for the two new faces together.", "The slab is bare and stoichiometric. A learned potential (PET-OMat) chose its cut and starting positions, from which r²SCAN relaxed it, with its middle held. A reconstruction may have been missed.", "The remaining notes are on the crystal's structure and ground state.", "The gap in r²SCAN is typically 20 to 30% too narrow, by our tests."], "caution": "Some of these results are doubtful; see the notes after them.", "structure": {"cell": {"a": 5.542, "c": 11.049}, "sites": [["Zn", "2a", 0, 0, 0], ["Zn", "4d", 0, 0.5, 0.25], ["Be", "2b", 0, 0, 0.5], ["Se", "8i", 0.2342, 0.2342, 0.3815]], "relaxed_in": "r²SCAN", "starting_structure": "a calculated one from the Alexandria database", "slab": {"atoms": 32, "thickness_A": 22.1, "surface_cell": {"a": 5.54, "b": 5.54, "gamma": 90.0}}}, "values": {"surface_energy_J_per_m2": 0.68, "ionisation_energy_eV": 5.6, "electron_affinity_eV": 3.13, "ionisation_energy_hse06_eV": 5.89, "electron_affinity_hse06_eV": 2.91, "gap_at_face_eV": 2.47, "tensile_surface_stress_averaged_over_directions_N_per_m": -0.2, "outer_atoms_move_out_from_slab_middle_A": {"Zn": -1.16}}, "ground_state": {"method": "r²SCAN", "program": "dft", "energy_above_hull_meV_per_atom": 10, "magnetic_order": "none"}, "notes_on_the_results": {"notes": ["Relaxing moves Zn atoms by up to 1.2 Å, so the values are of a face that has rearranged, and may no longer end as it was cut."]}, "run_times": {"this_property": ["The learned potential PET-OMat, first guess at the structure, which DFT may not use (8 atoms): 11 s on 4 vCPUs (AMD EPYC).", "The learned potential PET-OMat, screening and relaxations of candidate slabs, 3 runs (at most 128 atoms): from 28 s (1 face) to 4.4 min (13 faces) on 16 vCPUs, summing to 5.3 min.", "r²SCAN relaxation in a fixed cell, 6 runs (cell with vacuum): from 13 s (24 atoms, 9 k-points, 4 steps) to 59 s (72 atoms, 6 k-points, 5 steps) on 16 vCPUs (AMD EPYC), summing to 2.7 min.", "r²SCAN single point, 4 runs (cell with vacuum): from 16 s (40 atoms, 9 k-points) to 53 s (72 atoms, 8 k-points) on 16 vCPUs (AMD EPYC), summing to 1.9 min.", "r²SCAN single point, 9 runs: from 10 s (8 atoms, 63 k-points) to 55 s (32 atoms, 16 k-points, cell with vacuum) on 4 vCPUs (AMD EPYC), summing to 4.1 min.", "r²SCAN single point with band energies, 3 runs (cell with vacuum): from 38 s (40 atoms, 9 k-points, bands at 13 k-points) to 2.3 min (72 atoms, 8 k-points, bands at 18 k-points) on 16 vCPUs (AMD EPYC), summing to 3.6 min.", "r²SCAN single point with band energies (8 atoms, 75 k-points, bands at 1 k-point): 7 s on 4 vCPUs (AMD EPYC).", "HSE06 single point, 4 runs: from 12 s (8 atoms, 75 k-points) to 98 s (48 atoms, 3 k-points, cell with vacuum) on 16 vCPUs (AMD EPYC), summing to 2.9 min.", "Together these used 4.7 vCPU-hours.", "These runs were for 3 cuts of its faces together."]}}